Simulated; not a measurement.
{"formula": "C15H17N3O3", "space_group": "P-1", "property": "band gap", "method": {"name": "HSE06, without phonons or spin–orbit coupling, but for the values that name the coupling", "program": "dft", "known_error": "In our tests on crystals of molecules or rare-gas atoms, HSE06's gap was 2 to 4.6 eV narrower than our G₀W₀'s and 3.8 narrower than one measured band gap, though 0.3 above one edge of absorption."}, "notes": ["Coordinates of k are in the reciprocal axes of the conventional cell."], "values": {"band_gap_eV": 4.68, "gap_type": "indirect, but nearly direct", "valence_top_at": "Γ", "conduction_bottom_at": "zone-boundary point k = (0, 0.5, 0.5)", "least_direct_gap_eV": 4.69, "least_direct_gap_at": "zone-boundary point k = (0, 0.5, 0.5)", "band_gap_with_spin_orbit_eV": 4.68}, "structure": {"cell": {"a": 7.012, "b": 8.226, "c": 13.179, "alpha": 75.44, "beta": 83.93, "gamma": 67.67}, "sites": [["C", "2i", 0.0037, 0.3985, 0.372], ["C", "2i", 0.0067, 0.3374, 0.2725], ["C", "2i", 0.0462, 0.568, 0.1147], ["C", "2i", 0.0325, 0.2824, 0.9681], ["C", "2i", 0.0822, 0.5036, 0.8169], ["C", "2i", 0.1089, 0.7915, 0.9585], ["C", "2i", 0.1976, 0.7952, 0.2893], ["C", "2i", 0.2013, 0.0931, 0.4838], ["C", "2i", 0.2455, 0.205, 0.9815], ["C", "2i", 0.2947, 0.4237, 0.8313], ["C", "2i", 0.3045, 0.8187, 0.4481], ["C", "2i", 0.3756, 0.2756, 0.9137], ["C", "2i", 0.3807, 0.8532, 0.608], ["C", "2i", 0.3992, 0.7356, 0.5449], ["C", "2i", 0.4343, 0.9095, 0.7679], ["H", "2i", 0.036, 0.8658, 0.8829], ["H", "2i", 0.0341, 0.8571, 0.307], ["H", "2i", 0.0794, 0.7528, 0.7121], ["H", "2i", 0.0984, 0.3376, 0.5208], ["H", "2i", 0.1648, 0.2544, 0.2563], ["H", "2i", 0.1504, 0.8851, 0.9895], ["H", "2i", 0.2124, 0.5038, 0.1248], ["H", "2i", 0.2515, 0.6834, 0.9447], ["H", "2i", 0.2222, 0.6852, 0.2518], ["H", "2i", 0.2536, 0.8958, 0.2392], ["H", "2i", 0.2712, 0.9833, 0.7802], ["H", "2i", 0.3096, 0.0907, 0.0467], ["H", "2i", 0.3954, 0.4797, 0.7784], ["H", "2i", 0.4792, 0.5912, 0.5692], ["H", "2i", 0.5062, 1.0064, 0.7308], ["H", "2i", 0.4593, 0.7839, 0.074], ["H", "2i", 0.4927, 0.1726, 0.1579], ["O", "2i", 0.084, 0.4419, 0.6251], ["O", "2i", 0.3131, 0.7125, 0.3845], ["O", "2i", 0.4633, 0.7831, 0.7042], ["N", "2i", 0.1012, 0.2784, 0.4599], ["N", "2i", 0.2048, 0.9966, 0.416], ["N", "2i", 0.284, 0.0305, 0.5792]], "relaxed_in": "r²SCAN+rVV10", "starting_structure": "a measured one from the Crystallography Open Database"}, "ground_state": {"method": "r²SCAN+rVV10", "program": "dft", "energy_above_hull_meV_per_atom": 186, "band_gap_eV": 3.83, "magnetic_order": "none"}, "notes_on_the_results": {"notes": ["Spin–orbit coupling doesn't change the gap in r²SCAN on this structure, and so is taken not to change HSE06's.", "The remaining notes are on the crystal's structure and ground state.", "Its volume ends 7% smaller than in the measured structure from which it began. The calculation leaves out thermal and zero-point expansion."]}, "run_times": {"this_property": ["HSE06 single point with band energies (76 atoms, 12 k-points, bands at 6 k-points): 46 s on 32 vCPUs (Intel Xeon).", "r²SCAN single point, 2 runs (76 atoms): 19 s (18 k-points) and 43 s (72 k-points) on 16 vCPUs (Intel Xeon).", "r²SCAN single point with band energies, 2 runs (76 atoms, 18 k-points): 22 s (bands at 95 k-points) and 50 s (bands at 46 k-points) on 16 vCPUs.", "r²SCAN+SOC single point with band energies (76 atoms, 18 k-points, with a search for the band edges over many further k-points): 92 s on 16 vCPUs (Intel Xeon).", "Together these used 85 vCPU-minutes.", "Of these, the runs added for a study of the band edges with spin–orbit coupling (methods run: r²SCAN, r²SCAN+SOC) used 60 vCPU-minutes.", "A calculation may also rest on runs that weren't added for it."]}}